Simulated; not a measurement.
{"formula": "Si3N4", "space_group": "P31c", "property": "point defect", "of": {"defect": "S on N's site", "site": ["N", "6c", 0.0034, 0.6852, 0.0386]}, "method": {"name": "DD-RSH-CAM supercell at one k-point, with the atoms relaxed from where r²SCAN left them after a search in PBEsol, and corrected for its size, with r²SCAN's changes of energy in a larger supercell of 168 atoms", "program": "VASP 6.6.1, with our DFT code for the band gap and the permittivities, and pydefect 0.10.1 for the correction", "known_error": "Seventeen donors' levels were 0.19 eV from measured ones on average, but the six deeper than 0.1 eV were 0.4 off and the worst 1.7; those tests had no larger supercell and no relaxation in the hybrid."}, "notes": ["Only the nearest neighbours are listed, so longer bonds may be left out. An element's sites are numbered in the order in which the structure lists them.", "The remaining notes are on the crystal's structure and ground state.", "The gap in r²SCAN is typically 20 to 30% too narrow, by our tests."], "caution": "Some of these results are doubtful; see the notes after them.", "values": {"host_band_gap_eV": 7.29, "stable_charges": [1, -1, -2, -3], "transition_levels": [{"charges": "+1/-1", "above_valence_band_eV": 5.24, "below_conduction_band_eV": 2.06}, {"charges": "-1/-2", "above_valence_band_eV": 5.68, "below_conduction_band_eV": 1.61}, {"charges": "-2/-3", "above_valence_band_eV": 5.91, "below_conduction_band_eV": 1.39}]}, "structure": {"cell": {"a": 7.752, "c": 5.62}, "sites": [["Si", "6c", 0.082, 0.5125, 0], ["Si", "6c", 0.0863, 0.8329, 0.2921], ["N", "2a", 0, 0, 0.2927], ["N", "2b", "1/3", "2/3", 0.9444], ["N", "6c", 0.0034, 0.6852, 0.0386], ["N", "6c", 0.0455, 0.3902, 0.2727]], "relaxed_in": "r²SCAN", "starting_structure": "a calculated one from the Materials Project"}, "ground_state": {"method": "r²SCAN", "program": "our DFT code", "energy_above_hull_meV_per_atom": 0, "magnetic_order": "none"}, "notes_on_the_results": {"notes": ["Charges from +1 to −3 were calculated, in a supercell of 84 atoms whose images lie 9.6 Å apart. There, at one mean-value k-point, away from Γ, VASP relaxed 49 defect structures with PBEsol, and then, with r²SCAN, the best at each charge that the defect held. A relaxation stops, often at its first step in the second functional, once it is predicted to gain under 4 meV more in the first or 8 meV in the second, and that gain is counted. One that runs out of steps may have up to 50 meV left. The size correction (after Kumagai and Oba) uses a static permittivity of 7.6 to 7.8 by axis. Each of three sites of N had its own search through the charges. The numbers here are for the site N3, on which the defect costs least in r²SCAN, to within 0.05 eV, at a charge of −1. Of the four sites that N has, only three were calculated.", "VASP then relaxed the perfect cell and five of the defect's structures in DD-RSH-CAM, on the same lattice. The perfect cell's atoms moved by up to 0.02 Å, which gained 0.03 eV, and the defect's structures were given the same moves beforehand. The valence-band top is the perfect cell's highest level, moved by r²SCAN's step from its k-point to the true top. The gap of 7.29 eV is DD-RSH-CAM's by our DFT code on r²SCAN's structure, plus the 0.02 eV by which relaxing widened it at the cell's k-point. DD-RSH-CAM's share of exact exchange falls from 100% at short range to 25% at long range, which is the inverse of the crystal's electronic permittivity, and is half way between at 0.3 Å.", "With r²SCAN, VASP also relaxed the states that are stable or nearly so in a larger supercell, of 168 atoms whose images lie 13.4 Å apart, and corrected them likewise. That changed their energies by −0.04 eV at +1, −0.01 eV at 0, +0.06 eV at −1, +0.02 eV at −2 and −0.02 eV at −3. DD-RSH-CAM wasn't run in that cell, and its energies at those charges are given the same changes.", "As the Fermi level rises through the gap, the defect's charge goes from +1 to −1, then −2, then −3. (+1/−1) lies 5.24 eV above the valence-band top and 2.06 eV below the conduction-band bottom. It takes more than one electron at once (negative U), and there the charge 0 lies 0.32 eV higher. (−1/−2) lies 5.68 eV above the valence-band top and 1.61 eV below the conduction-band bottom. (−2/−3) lies 5.91 eV above the valence-band top and 1.39 eV below the conduction-band bottom.", "Counting from the valence-band top, the study from r²SCAN's energies, in HSE06's gap of 6.1 eV, has (+1/−1) at 4.47 eV; (−1/−2) at 4.83 eV; (−2/−3) at 5.21 eV. That puts (+1/−1) 1.66 eV, (−1/−2) 1.30 eV and (−2/−3) 0.92 eV below HSE06's conduction-band bottom.", "At a charge of +1, it has 3 Si at 2.10 to 2.15 Å, where N had 3 Si at 1.73 Å, and lies 0.5 Å off the site. At a charge of −1, it has 2 Si at 2.10 Å, where N had 3 Si at 1.73 Å, and lies 1.5 Å off the site. At a charge of −2, with one unpaired electron and 64% of the atoms' spin on two Si and one S, it has 2 Si at 2.12 to 2.20 Å, where N had 3 Si at 1.73 Å, and lies 1.8 Å off the site. At a charge of −3, it has 2 Si at 2.21 to 2.28 Å and 2 N at 2.68 Å, where N had 3 Si at 1.73 Å, and lies 1.9 Å off the site.", "The defect's own relaxation in DD-RSH-CAM gained 0.01 eV at +1, 0.01 eV at 0, 0.02 eV at −1, 0.02 eV at −2 and 0.03 eV at −3.", "The following capture's numbers are only for information, and aren't settled, since one of its two states isn't counted as stable. At a charge of −1 the defect can capture a hole from the valence-band top, which frees 4.91 eV. The atoms then move, by 4.2 amu^½ Å in mass-weighted distance, and give 1.85 eV to phonons, so the emission peaks at 3.06 eV. Of that relaxation, 0.24 eV is the correction for the cell's size, mostly for the ions' polarisation beyond it. The motion and its forces are only those within the cell. By the forces that set off that motion, the phonons' mean energy is 59 meV, and so the Huang–Rhys factor is 32. That makes the band 0.78 eV wide at half its height in the cold, and 0.86 eV at 300 K. The two states' parabolas cross 1.3 eV up, which is the classical barrier to capture without light. Any error in DD-RSH-CAM's gap passes into these energies. This capture is at the level (0/−1), 4.91 eV above the valence-band top and 2.38 eV below the conduction-band bottom. That isn't among the levels above, since the state at a charge of 0 misses being stable by 0.32 eV where it comes nearest. In that state, with one unpaired electron and 62% of the atoms' spin on one Si and one S, it has 3 Si at 2.07 to 2.36 Å, where N had 3 Si at 1.73 Å, and lies 0.9 Å off the site.", "The levels on the other sites are only for information, and are from r²SCAN's energies in the first supercell, counted from HSE06's valence-band top. On N4 it costs 0.05 eV less in mid-gap, and has (+1/−1) at 4.55 eV; (−1/−2) at 4.75 eV; (−2/−3) at 5.00 eV. On N1 it costs 0.60 eV more in mid-gap, and has (+1/−1) at 4.79 eV.", "The charge −2 is stable by only 0.12 eV, which is within this method's error, so it may not be stable at all.", "Another form of this crystal is 3 meV per atom lower, so this one may be unstable to a distortion that this supercell can't hold."]}, "run_times": {"this_property": ["Our DFT code, r²SCAN DFPT permittivity and Born charges with their ground state (28 atoms, 36 k-points, 36-point k-mesh for the density and further k-points of its own for the field's response): 18 s on 16 vCPUs (AMD EPYC).", "Our DFT code, RPA@r²SCAN dielectric matrix at one q-point with its ground state (28 atoms, 2 k-points, 1,220 empty bands, 150 eV screening cutoff): 26 s on 16 vCPUs (AMD EPYC).", "Our DFT code, DD-RSH-CAM single point (28 atoms, 24 k-points): 44 s on 16 vCPUs (AMD EPYC).", "Our DFT code, DD-RSH-CAM's screened stand-in single point with band energies (28 atoms, 24 k-points, bands at 1 k-point): 56 s on 16 vCPUs (AMD EPYC).", "Our DFT code, r²SCAN single point (28 atoms, 36 k-points): 8 s on 4 vCPUs (AMD EPYC).", "Our DFT code, HSE06 single point with band energies (28 atoms, 24 k-points, bands at 1 k-point): 51 s on 16 vCPUs (AMD EPYC).", "Our DFT code, r²SCAN single point with band energies (28 atoms, 80 k-points, bands at 4 k-points): 10 s on 4 vCPUs (AMD EPYC).", "Our DFT code, r²SCAN DFPT Γ-point phonons, permittivity and Born charges with their ground state (28 atoms, 36 k-points, 36-point k-mesh for the density and further k-points of its own for the field's response): 52 s on 16 vCPUs (AMD EPYC).", "pydefect, finite-size charge corrections, 59 runs: 2 to 3 s each on 4 vCPUs (AMD EPYC), summing to 2.0 min.", "Its runs, timed or not, include those on the perfect crystal, and the semilocal search for the defect's structures."]}}